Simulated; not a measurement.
{"property": "core-level binding energies and their shifts (XPS)", "surface": "amorphous SiO₂ with 4.1 OH per nm²", "species": "What this step leaves on the surface.", "step": "Later ligand exchange, on amorphous SiO₂ with 4.1 OH per nm²: first SiHCl₃ binds at O–H and loses Cl as HCl; and in this step the grafted group loses Cl as HCl to another O–H", "equation": "O–H* + O–SiHCl₂* → (O)₂SiHCl* + HCl", "notation": "A star marks what is bound to the surface. The atoms before a grafted atom count the surface's hydrogens that its ligands have taken, and it may be bonded to more.", "molecules": ["SiHCl₃, trichlorosilane (TCS)", "HCl, hydrogen chloride"], "structure_from": "r²SCAN+rVV10 in our DFT code relaxed it, after a search with a learned potential. In that functional the step's energy is +0.32 eV, where a negative one is downhill. That doesn't show that the step occurs, and the product may have lower forms.", "series": ["Core levels after a step on several surfaces: first SiHCl₃ binds at X–H and loses Cl as HCl; and in this step the grafted group loses Cl as HCl to another X–H, changing the surface", "Core levels after a step on amorphous SiO₂ with 4.1 OH per nm²: first SiHL₃ binds at O–H and loses L as HL; and in this step the grafted group loses L as HL to another O–H, changing the ligand L", "Core levels after a step on amorphous SiO₂ with 4.1 OH per nm²: first a precursor of Si binds at O–H and loses Cl as HCl; and in this step the grafted group loses Cl as HCl to another O–H, changing the rest of the precursor", "Core levels after a step on amorphous SiO₂ with 4.1 OH per nm²: SiHCl₃ loses one Cl after another, the first as it arrives from the gas, changing the number of ligands already lost"], "slab": "The slab was cut from a glass that the learned potential PET-MAD-S 1.6 quenched from the melt, and that r²SCAN+rVV10 relaxed to zero stress. Its lower part is held, and the cut bonds there are capped with H or OH. That potential chose which silanols to condense, and annealed the top, and r²SCAN+rVV10 then chose among several forms. Here its cell has 60 O, 30 Si, 11 H and Cl in all, on 1.45 nm², which makes 0.69 of the added species per nm². This is one patch of 1.5 nm² of one glass, whose sites differ from each other and from other patches'. It has strained small rings, and hollows about 5 Å deep. The clean face is metastable, as a rearranged form of a slab of 101 atoms lies about 1.6 eV lower in r²SCAN+rVV10.", "definition": "A binding energy is the energy that takes one electron out of that atom's core shell, with the other electrons relaxed and the nuclei held, as in the main line of an X-ray photoelectron spectrum (XPS). It counts from the clean face's vacuum level, with the substrate's own lines held where they are on the clean face, as spectra are aligned in practice. A measured spectrum counts from the sample's Fermi level, and so lies several eV lower, so it's the distances between the lines here, the substrate's included, that compare with one. A shift is this line less the other, so that a positive one is a higher binding energy. Its initial-state part is the change in the depth of the shell's Kohn–Sham level without a hole, and its final-state part is the rest, which is negative where the hole is better screened. Satellites, multiplets and vibrations are left out.", "method": "Plane-wave PAW DFT in VASP 6.6.1, in r²SCAN, HSE06 and PBEsol, all on that one structure, with a cutoff of 450 eV, real-space projectors, Gaussian smearing of 0.05 eV, the Γ point, and the Coulomb kernel cut off across the vacuum. The PAW files are O, Si_GW, H and Cl_GW. Each energy is the difference of two self-consistent total energies, with and without the hole (ΔSCF). The hole is spherical and has no spin, and the rest of the core is frozen. The runs have no spin. The electron leaves the slab. Our own classical correction turns the thin slab, with a hole in every cell, into a thick solid with one hole. It treats the hole as a charge in a layered dielectric (after Komsa and Pasquarello, Phys. Rev. Lett. 110, 095505, 2013), whose permittivity is the slab's own answer to a field in r²SCAN. With a hole the bands' fillings are held, with few or no empty bands, so VASP's warnings of too few bands and of their order are expected. The energy is minimised until a step gains under 3 meV, or for at most 16 steps (twice, if those still gain over 30), in PBEsol from the ground state's orbitals, and then in each other functional from the last one's. That aims at the state which grows out of the ground state, though where the hole pulls an empty level down, electrons can drift into it. Charges are Bader's, from critic2, and count the hole's own. They're only a rough guide to a shift, since a hole makes its atom's basin swell, and the border between two atoms of one element moves easily. So a species' gain of Bader electrons overstates what the hole draws from the slab, most of all where its atom is bonded to the surface. A bond here is a distance within about 0.4 Å of the sum of two covalent radii. For H that is 0.3 Å, so a line's fragment may be named without an H that bridges to the surface.", "scale": "The calculation gives only differences, so each functional is made to match one measured line of each element, which no shift depends on: Si 2p3/2 at 107.1 eV in SiH4 gas (our estimate from the 107.3 eV that Ozaki et al., 2016 give for Si 2p, which we take for the doublet's centre); Cl 2p3/2 at 207.39 eV in HCl gas (as given by Beach, 1985); O 1s at 539.9 eV in H2O gas (as given by Ozaki et al., 2016).", "known_errors": "Our lab check was on OH, water and small molecules on oxides, half of them on TiO₂. r²SCAN missed 14 measured shifts between two lines of one element in one sample by 0.30 eV on average, or 11% of their mean size (HSE06 by 0.31 eV and PBEsol by 0.29 eV), and by 1.1 at most, and had the right sign in 14 of the 14 of 0.2 eV or more. It missed 4 distances between lines of unlike elements by 0.34 eV on average, or 0.16% (HSE06 by 0.26 eV and PBEsol by 0.53 eV), and by 0.5 at most. That met our own marks. It had no case like this one, with such a species on this sort of substrate, so these values' errors may be larger. On the molecules by which we chose the PAW files, r²SCAN's shifts differed on average from those of all-electron PySCF, whose whole core relaxes, by 0.18 eV for Si (7%; 6 molecules; 0.11 eV in the final-state part alone), 0.09 eV for Cl (3%; 7 molecules; 0.03 eV in the final-state part alone) and 0.03 eV for O (2%; 8 molecules; 0.05 eV in the final-state part alone). In tests on a few insulators and semiconductors, a line moved by 0.03 eV on average and 0.16 at most with the holes twice as far apart, at the same coverage (21 holes, in PBEsol); by 0.03 eV on average and 0.10 at most with a thicker slab (9 holes, in PBEsol); by 0.01 eV on average and 0.08 at most with a finer k-mesh (15 holes, in PBEsol); by 0.03 eV on average and 0.13 at most with a cutoff of 600 eV and exact projectors (9 holes, in r²SCAN). Between our thin slabs of one compound, the distance of the substrate's own lines from each other varies by up to about 0.4 eV (0.7 in SrTiO₃). No shift of a surface species from a free molecule was checked against measurements, and such a one also has the error of the face's vacuum level. The lines are for this coverage, and include the field of the species in the other cells. In three PBEsol tests outside metals, a quarter of the coverage moved a line by 0.14 to 0.37 eV, or 14 to 27% of the species' change to the vacuum level. A line also depends on its structure: bonds 0.02 Å shorter moved one molecule's Hf 4f by 0.22 eV.", "substrate": {"about": "Its own lines are of a hole on one atom near the clean slab's middle, which is only 5 Å under its outermost atoms, moved by their initial-state shifts to the mean of that element's atoms there.", "binding_energy_eV": {"Si 2p3/2": {"r²SCAN": 108.86, "HSE06": 108.91, "PBEsol": 108.59}, "O 1s": {"r²SCAN": 538.2, "HSE06": 538.17, "PBEsol": 538.16}}, "standard_deviation_of_those_atoms'_levels_in_r²SCAN_eV": {"Si": 0.18, "O": 0.16}, "electronic_permittivity_in_the_slab's_middle_in_r²SCAN": 2.3, "change_of_the_vacuum_level_from_the_clean_face's_in_r²SCAN_eV": 0.21}, "lines": [{"line": "Si 2p3/2", "atom": "Si1", "which_is": "Si in ClHSi, bonded to H and Cl, and to 2 O of the surface", "atoms_like_it_with_itself": 1, "bond_lengths_ang": {"H": [1.46], "Cl": [2.02], "surface O": [1.62, 1.64]}, "height_over_the_clean_face's_outermost_heavy_atom_ang": 0.2, "binding_energy_eV": {"r²SCAN": 108.73, "HSE06": 108.79, "PBEsol": 108.52}, "shifts": [{"from": "the substrate's own line", "eV": {"r²SCAN": -0.13, "HSE06": -0.12, "PBEsol": -0.06}, "initial-state_part_in_r²SCAN_eV": -0.12, "final-state_part_in_r²SCAN_eV": -0.01}, {"from": "free SiHCl3's Si bonded to H and 3 Cl", "eV": {"r²SCAN": -0.81, "HSE06": -0.82, "PBEsol": -0.86}, "initial-state_part_in_r²SCAN_eV": -0.4, "final-state_part_in_r²SCAN_eV": -0.41}], "in_r²SCAN": {"bader_charge_without_and_with_the_hole_e": [3.03, 2.79], "species'_gain_of_bader_electrons_with_the_hole": 0.41, "correction_for_the_hole's_images_already_included_eV": 2.4}}, {"line": "Cl 2p3/2", "atom": "Cl2", "which_is": "Cl in ClHSi, bonded to Si", "atoms_like_it_with_itself": 1, "bond_lengths_ang": {"Si": [2.02]}, "height_over_the_clean_face's_outermost_heavy_atom_ang": 2.2, "binding_energy_eV": {"r²SCAN": 205.98, "HSE06": 205.97, "PBEsol": 205.92}, "shifts": [{"from": "free SiHCl3's Cl bonded to Si", "eV": {"r²SCAN": -0.63, "HSE06": -0.62, "PBEsol": -0.67}, "initial-state_part_in_r²SCAN_eV": -0.11, "final-state_part_in_r²SCAN_eV": -0.52}], "in_r²SCAN": {"bader_charge_without_and_with_the_hole_e": [-0.75, 0.06], "species'_gain_of_bader_electrons_with_the_hole": 0.15, "correction_for_the_hole's_images_already_included_eV": 2.53}}, {"line": "O 1s", "atom": "O3", "which_is": "surface O bonded to Si, and to Si of the species", "atoms_like_it_with_itself": 2, "bond_lengths_ang": {"Si": [1.62], "species Si": [1.62]}, "height_over_the_clean_face's_outermost_heavy_atom_ang": -0.3, "binding_energy_eV": {"r²SCAN": 538.4, "HSE06": 538.38, "PBEsol": 538.37}, "shifts": [{"from": "the substrate's own line", "eV": {"r²SCAN": 0.19, "HSE06": 0.21, "PBEsol": 0.21}, "initial-state_part_in_r²SCAN_eV": 0.07, "final-state_part_in_r²SCAN_eV": 0.12}], "in_r²SCAN": {"bader_charge_without_and_with_the_hole_e": [-1.61, -0.9], "range_of_the_like_atoms'_initial-state_shifts_from_this_one_eV": [0.0, 0.14], "correction_for_the_hole's_images_already_included_eV": 2.34}}], "agreement_of_the_functionals": {"shifts_whose_sign_they_agree_on": 3, "shifts_whose_sign_they_disagree_on": 0, "other_shifts_within_0.1_eV_of_zero_in_one_or_more": 1, "their_mean_span": "0.04 eV, or 10% of the shifts' mean size"}, "clean_face's_top_atoms'_binding_energies_in_r²SCAN_eV": ["O bonded to H and Si, 0.0 Å deep: 537.80", "O bonded to H and Si, 0.4 Å deep: 538.92", "Si bonded to 4 O, 1.7 Å deep: 108.88", "O bonded to 2 Si, 2.8 Å deep: 538.15"], "structure": {"about": "In Å, with z along the outward normal. The atoms with lines are numbered, and the rest of the species and the slab's nearest atoms follow.", "cell_ang": [[12.048, 0.0, 0.0], [-0.184, 12.041, 0.0], [0.0, 0.0, 23.0]], "atoms": ["Si1 0.00 0.00 0.00", "Cl2 -0.25 0.28 1.99", "O3 1.29 0.84 -0.54", "H 0.21 -1.42 -0.26", "Si 1.35 2.10 -1.55", "O -1.32 0.54 -0.81", "H 1.40 -3.19 0.03", "O -0.14 2.71 -1.69", "O 1.88 1.59 -3.02", "O 2.36 3.23 -0.95", "H -2.60 -0.87 -0.33", "O 1.47 -3.91 -0.61", "O -2.56 -1.82 -0.19", "O -1.05 -3.60 -1.50", "Si -1.56 1.90 -1.67", "Si 0.49 -3.92 -1.89", "O 0.88 -2.77 -2.96", "Si -2.43 -2.74 -1.50"]}, "run_times": ["the ground state of a slab in VASP, in PBEsol and then r²SCAN and then HSE06, with its answer to a field (102 atoms): 1,499 s on 16 vCPUs (Intel Xeon).", "a core hole of a slab in VASP, in PBEsol and then r²SCAN and then HSE06, 3 runs (102 atoms): 368 to 559 s each on 16 vCPUs (AMD EPYC)."]}